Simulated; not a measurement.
{"material": "amorphous Si₀.₉Mg₀.₁O₁.₉ on InSb", "family": "amorphous insulators on silicon, germanium and other cubic channels", "design": {"channel": "InSb", "host": "Si", "guest": "Mg", "share": 0.1, "nitrogen": 0}, "what": "one cell of amorphous Si₀.₉Mg₀.₁O₁.₉", "formula": "Mg4O76Si36", "method": "Quenched from the melt with the learned potential PET-MAD, which also gave the vibrations, and relaxed with its cell in r²SCAN (our DFT code). The gap with vibrations is from one snapshot, so its difference from the gap at rest is noisy. A gap is at Γ. It passes over one filled level for every 20 anions, and up to as many empty ones that are spread over fewer than ten atoms. The optical permittivity is from r²SCAN in VASP.", "check_against_measurements": {"summary": "This method failed its check, against internal photoemission from one group on 12 channels and photoemission from seven groups on silicon. Between channels, a change in the insulator's conduction edge over the channel's valence edge was 0.68 eV off (root mean square), where 0.5 was allowed and predicting no change gives 0.70. A change of insulator was 0.69 eV off for electrons, against 0.64, and 0.87 for holes, against 0.92. Without silica, both were about twice as far off as predicting no change. Against internal photoemission, the conduction edges of insulators other than silica lay 0.5 eV too low on silicon, on average, and 0.5 eV too high on germanium. Barriers for holes were 0.7 eV too high on average, and Al₂O₃'s and HfO₂'s on silicon 0.9 to 2.3 eV too high. Nine of the alloy channels weren't compared, SiGe among them. The channel's gap, which the barrier for electrons subtracts, is unchecked, as are the density, the permittivity and the bonds.", "properties": {}}, "caveats": ["By our own rule, a cell is partly crystallised if its cations' strongest Bragg peak is over half a perfect crystal's. Glassy ones have 0.15 to 0.4 of it, and some lie between.", "The hybrid's gaps of these glasses can miss those of real films by about 2 eV either way. Silica's is 9.9 eV against a measured 8.9 (Afanas'ev and Stesmans, 2000)."], "quench_ps": 13.8, "partly_crystallised": false, "density_g_cm3": 2.4, "optical_permittivity_zz": 2.244, "gap_ev": {"r2scan": 5.203, "hse06": 6.317, "dielectric_dependent_pbe0": 9.064, "dielectric_dependent_pbe0_with_vibrations": 8.417}, "cations": {"Mg": {"anions_around": 4.5, "median_bond_angstrom": 2.038}, "Si": {"anions_around": 4.0, "median_bond_angstrom": 1.619}}, "largest_force_left_ev_angstrom": 0.065, "structure_from_learned_potential": {"lattice_angstrom": [[11.739, 0.0, 0.0], [0.0, 11.739, 0.0], [0.0, 0.0, 11.739]], "sites_fractional": [["O", 0.2859, 0.0007, 0.5371], ["Mg", 0.5648, 0.1582, 0.0786], ["O", 0.0606, 0.8198, 0.113], ["O", 0.7995, 0.3768, 0.6006], ["Si", 0.0946, 0.4011, 0.811], ["O", 0.8266, 0.7698, 0.7066], ["Si", 0.7016, 0.61, 0.2146], ["O", 0.6104, 0.7508, 0.6619], ["Si", 0.5116, 0.4761, 0.7775], ["O", 0.4193, 0.3069, 0.5283], ["O", 0.3249, 0.7911, 0.6017], ["Si", 0.8588, 0.437, 0.9182], ["O", 0.2426, 0.2874, 0.0973], ["Si", 0.3598, 0.9885, 0.1986], ["O", 0.4917, 0.0274, 0.181], ["O", 0.3416, 0.9466, 0.3289], ["Si", 0.2362, 0.727, 0.5162], ["Si", 0.427, 0.1681, 0.8668], ["O", 0.4857, 0.0447, 0.8839], ["Si", 0.1925, 0.8303, 0.0568], ["O", 0.1331, 0.0332, 0.3841], ["O", 0.2664, 0.9532, 0.7582], ["O", 0.6964, 0.734, 0.282], ["O", 0.3677, 0.5141, 0.0251], ["O", 0.6374, 0.6985, 0.8804], ["Si", 0.8426, 0.0414, 0.4066], ["O", 0.1853, 0.8247, 0.4329], ["O", 0.0765, 0.0962, 0.6731], ["Si", 0.8226, 0.0958, 0.0542], ["O", 0.6617, 0.9858, 0.7729], ["O", 0.6141, 0.4165, 0.7076], ["Si", 0.0968, 0.4763, 0.2182], ["O", 0.4855, 0.834, 0.8253], ["O", 0.1318, 0.6698, 0.5841], ["O", 0.633, 0.506, 0.2726], ["O", 0.4123, 0.465, 0.3651], ["O", 0.0435, 0.5826, 0.2887], ["Si", 0.7883, 0.795, 0.371], ["Si", 0.1961, 0.2389, 0.9726], ["O", 0.1493, 0.5071, 0.7416], ["O", 0.8983, 0.7146, 0.3854], ["Si", 0.5254, 0.9594, 0.7816], ["Si", 0.2732, 0.5867, 0.0853], ["O", 0.4907, 0.25, 0.9549], ["Mg", 0.1701, 0.0414, 0.8504], ["Si", 0.0678, 0.1537, 0.3801], ["Si", 0.9156, 0.5898, 0.3311], ["O", 0.5726, 0.4846, 0.9106], ["O", 0.1499, 0.5201, 0.0998], ["O", 0.7692, 0.1205, 0.9264], ["O", 0.2419, 0.258, 0.6489], ["Si", 0.7272, 0.3366, 0.7116], ["O", 0.9911, 0.4464, 0.8898], ["O", 0.7344, 0.8082, 0.4967], ["Si", 0.9623, 0.0162, 0.6541], ["Si", 0.1096, 0.2257, 0.6308], ["O", 0.826, 0.9206, 0.3284], ["O", 0.0239, 0.6859, 0.7785], ["O", 0.2892, 0.6253, 0.4406], ["O", 0.9075, 0.01, 0.5282], ["Si", 0.641, 0.3665, 0.2576], ["Si", 0.0684, 0.6, 0.6813], ["O", 0.9951, 0.384, 0.2002], ["Si", 0.3744, 0.2941, 0.6578], ["Si", 0.9429, 0.7954, 0.7753], ["O", 0.5725, 0.3123, 0.366], ["O", 0.0438, 0.3114, 0.7166], ["O", 0.7997, 0.3556, 0.8261], ["O", 0.2996, 0.8934, 0.1156], ["O", 0.9117, 0.989, 0.0552], ["O", 0.5752, 0.3212, 0.1453], ["O", 0.0922, 0.156, 0.9542], ["O", 0.8689, 0.0634, 0.741], ["Si", 0.4383, 0.3331, 0.3935], ["Si", 0.237, 0.9517, 0.4192], ["O", 0.1331, 0.2268, 0.2847], ["O", 0.3148, 0.6181, 0.2175], ["O", 0.7164, 0.087, 0.4024], ["O", 0.8317, 0.3974, 0.0459], ["O", 0.7753, 0.3311, 0.2509], ["Si", 0.3323, 0.9267, 0.6455], ["O", 0.0732, 0.2278, 0.4983], ["Si", 0.5476, 0.722, 0.7796], ["Mg", 0.4777, 0.3985, 0.0323], ["O", 0.4762, 0.6068, 0.7552], ["Si", 0.8764, 0.3273, 0.1559], ["O", 0.2399, 0.7072, 0.0212], ["Si", 0.7353, 0.7315, 0.6112], ["O", 0.2954, 0.1578, 0.908], ["O", 0.7073, 0.0787, 0.1278], ["O", 0.3984, 0.4062, 0.7396], ["O", 0.6557, 0.6145, 0.0847], ["Si", 0.3032, 0.5422, 0.3322], ["O", 0.4368, 0.1962, 0.732], ["O", 0.8804, 0.4941, 0.4246], ["Si", 0.2546, 0.2231, 0.2209], ["O", 0.8946, 0.2001, 0.1083], ["O", 0.0062, 0.8955, 0.7033], ["O", 0.7941, 0.5584, 0.9108], ["O", 0.6963, 0.2022, 0.7202], ["Si", 0.9965, 0.8921, 0.0099], ["O", 0.1918, 0.3523, 0.8931], ["O", 0.8354, 0.5778, 0.2188], ["Mg", 0.6407, 0.0282, 0.2702], ["O", 0.3583, 0.2578, 0.307], ["O", 0.7539, 0.5984, 0.5788], ["Si", 0.7464, 0.094, 0.7922], ["O", 0.9601, 0.5324, 0.63], ["O", 0.2782, 0.096, 0.1771], ["O", 0.9365, 0.1268, 0.3477], ["Si", 0.6663, 0.5871, 0.9508], ["O", 0.4662, 0.9675, 0.6581], ["O", 0.2033, 0.4465, 0.3045], ["Si", 0.8484, 0.4991, 0.5586], ["O", 0.1295, 0.915, 0.9565], ["O", 0.9248, 0.8317, 0.9077]]}, "structure_after_r2scan": {"lattice_angstrom": [[11.704, -0.313, -0.347], [-0.313, 11.917, -0.154], [-0.347, -0.154, 11.548]], "sites_fractional": [["O", 0.2699, 0.9935, 0.547], ["Mg", 0.5607, 0.1591, 0.0764], ["O", 0.0588, 0.822, 0.1271], ["O", 0.7905, 0.3837, 0.5942], ["Si", 0.0918, 0.4088, 0.804], ["O", 0.8365, 0.7686, 0.703], ["Si", 0.7061, 0.6022, 0.2152], ["O", 0.6152, 0.7551, 0.6599], ["Si", 0.5134, 0.4792, 0.7694], ["O", 0.4235, 0.2985, 0.5262], ["O", 0.3148, 0.7894, 0.6126], ["Si", 0.8638, 0.4387, 0.9224], ["O", 0.2404, 0.2803, 0.087], ["Si", 0.3619, 0.992, 0.2043], ["O", 0.4936, 0.0305, 0.1841], ["O", 0.3438, 0.9643, 0.3389], ["Si", 0.2338, 0.7225, 0.513], ["Si", 0.4175, 0.1631, 0.8624], ["O", 0.481, 0.0463, 0.888], ["Si", 0.1875, 0.8234, 0.068], ["O", 0.1307, 0.0227, 0.3742], ["O", 0.2625, 0.9463, 0.7696], ["O", 0.6957, 0.7228, 0.282], ["O", 0.3608, 0.5147, 0.0294], ["O", 0.6524, 0.6947, 0.8774], ["Si", 0.8454, 0.0337, 0.4017], ["O", 0.1929, 0.8151, 0.4197], ["O", 0.0739, 0.1087, 0.6742], ["Si", 0.8278, 0.0964, 0.0501], ["O", 0.6593, 0.9961, 0.7773], ["O", 0.6109, 0.4227, 0.6976], ["Si", 0.0985, 0.4776, 0.2355], ["O", 0.5017, 0.8322, 0.8315], ["O", 0.1237, 0.6608, 0.5688], ["O", 0.6422, 0.4995, 0.2762], ["O", 0.4228, 0.4658, 0.3789], ["O", 0.0521, 0.5878, 0.301], ["Si", 0.7903, 0.7919, 0.3699], ["Si", 0.1886, 0.2333, 0.9573], ["O", 0.147, 0.5222, 0.7491], ["O", 0.9053, 0.7235, 0.3875], ["Si", 0.5254, 0.9602, 0.7894], ["Si", 0.2701, 0.5815, 0.0946], ["O", 0.483, 0.2505, 0.9528], ["Mg", 0.1538, 0.0281, 0.8443], ["Si", 0.0702, 0.1413, 0.367], ["Si", 0.9239, 0.5984, 0.3366], ["O", 0.5723, 0.4849, 0.9062], ["O", 0.1474, 0.5099, 0.1128], ["O", 0.7885, 0.1308, 0.9177], ["O", 0.2394, 0.2642, 0.6395], ["Si", 0.7191, 0.3426, 0.7038], ["O", 0.9941, 0.4474, 0.8883], ["O", 0.7389, 0.8082, 0.4949], ["Si", 0.9569, 0.0274, 0.6553], ["Si", 0.1059, 0.2322, 0.6216], ["O", 0.8164, 0.9151, 0.3193], ["O", 0.0466, 0.7149, 0.7717], ["O", 0.3025, 0.6254, 0.4536], ["O", 0.9171, 0.9978, 0.5218], ["Si", 0.6436, 0.3627, 0.2604], ["Si", 0.0697, 0.6124, 0.6832], ["O", 0.9948, 0.383, 0.2241], ["Si", 0.3746, 0.2894, 0.653], ["Si", 0.9494, 0.8037, 0.7828], ["O", 0.5773, 0.3137, 0.3704], ["O", 0.0414, 0.3252, 0.6951], ["O", 0.7945, 0.3633, 0.8232], ["O", 0.3021, 0.8848, 0.1287], ["O", 0.9132, 0.9902, 0.0564], ["O", 0.5702, 0.32, 0.1445], ["O", 0.0818, 0.1476, 0.9393], ["O", 0.8548, 0.0857, 0.7125], ["Si", 0.4443, 0.3337, 0.3943], ["Si", 0.2341, 0.9477, 0.4178], ["O", 0.135, 0.2123, 0.2716], ["O", 0.3229, 0.6118, 0.2293], ["O", 0.723, 0.0819, 0.4011], ["O", 0.8424, 0.3921, 0.0484], ["O", 0.775, 0.3259, 0.2519], ["Si", 0.3221, 0.9229, 0.655], ["O", 0.0721, 0.2197, 0.4849], ["Si", 0.5569, 0.7234, 0.7778], ["Mg", 0.4696, 0.3997, 0.0289], ["O", 0.4813, 0.6072, 0.7468], ["Si", 0.8781, 0.3244, 0.1633], ["O", 0.2256, 0.699, 0.0363], ["Si", 0.7351, 0.7314, 0.6073], ["O", 0.2845, 0.1549, 0.8948], ["O", 0.7074, 0.0767, 0.1121], ["O", 0.3988, 0.4023, 0.7368], ["O", 0.6539, 0.6067, 0.0839], ["Si", 0.3145, 0.5399, 0.3458], ["O", 0.4289, 0.1902, 0.7271], ["O", 0.8842, 0.5064, 0.4298], ["Si", 0.2543, 0.216, 0.2093], ["O", 0.9004, 0.1999, 0.1169], ["O", 0.9986, 0.9248, 0.7359], ["O", 0.8028, 0.5578, 0.9237], ["O", 0.6834, 0.2099, 0.7145], ["Si", 0.9955, 0.8923, 0.0218], ["O", 0.1859, 0.3469, 0.8819], ["O", 0.8414, 0.5802, 0.2184], ["Mg", 0.6497, 0.022, 0.2582], ["O", 0.3592, 0.2628, 0.2988], ["O", 0.7445, 0.6, 0.5712], ["Si", 0.7444, 0.1079, 0.783], ["O", 0.9473, 0.5472, 0.6487], ["O", 0.2819, 0.0919, 0.1656], ["O", 0.9367, 0.1105, 0.3333], ["Si", 0.6736, 0.5851, 0.9496], ["O", 0.458, 0.9642, 0.6653], ["O", 0.2058, 0.4473, 0.3233], ["Si", 0.841, 0.5073, 0.5601], ["O", 0.1277, 0.9102, 0.9678], ["O", 0.9225, 0.8202, 0.9179]]}, "run_times": ["r²SCAN and HSE06 on the channel's crystal in our DFT code (8 atoms): 59 s on 16 vCPUs (AMD EPYC).", "melt, quench and vibrations of the glass with PET-MAD, 6 runs (116 atoms): 1,085 to 1,237 s each on 4 vCPUs (Intel Xeon).", "r²SCAN relaxation of the glass in our DFT code, 6 runs (116 atoms): 180 to 485 s each on 16 vCPUs (AMD EPYC, Intel Xeon).", "levels of the glass in our DFT code, once with HSE06 and twice with dielectric-dependent PBE0, 6 runs (116 atoms): 208 to 313 s each on 16 vCPUs (AMD EPYC).", "melt and quench of the insulator on the channel with PET-MAD, 10 runs (303 atoms): 1,390 to 2,011 s each on 16 vCPUs (AMD EPYC).", "r²SCAN relaxation of the stack in our DFT code, 10 runs (303 atoms): 459 to 1,261 s each on 16 vCPUs (AMD EPYC, Intel Xeon)."]}